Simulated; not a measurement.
{"formula": "La3SiO2N3", "space_group": "Fmm2", "property": "relaxed structure and formation energy", "method": {"name": "r²SCAN", "program": "dft", "known_error": "On compounds other than oxides and halides in our tests, it missed measured formation enthalpies by 0.06 eV per atom and volumes by 1.6% on average. Its competing phases and elements may have used any of our builds. Put on one zero, their energies agreed within 0.13 meV per atom in nine of ten, but about one magnetic run in fifty ended in another state."}, "notes": ["A learned potential took the relaxation's first steps, and DFT finished it. No distortion of lower symmetry was looked for, except any that an order of spins or orbitals brings, so the crystal may be unstable against one.", "The hull is built from a list of measured and predicted phases of these elements, in the same method. Most of those were relaxed by a learned potential and then loosely by DFT, which in a few left the potential's cell as it was.", "A label such as La1 counts that element's sites, in the structure's order.", "Our list of phases has no other structure of this formula, so none was compared.", "The relaxed crystal is itself among the listed phases, one from the Materials Project.", "The gap in r²SCAN is typically 20 to 30% too narrow, by our tests."], "structure": {"cell": {"a": 9.701, "b": 11.125, "c": 9.554}, "sites": [["La", "4a", 0, 0, 0], ["La", "4a", 0, 0, 0.3452], ["La", "8b", 0.25, 0.25, 0.417], ["La", "8d", 0.1783, 0, 0.6773], ["Si", "8c", 0, 0.2477, 0.1804], ["O", "8c", 0, 0.1543, 0.5406], ["O", "8d", 0.2424, 0, 0.4273], ["N", "8c", 0, 0.1511, 0.8174], ["N", "16e", 0.1403, 0.1514, 0.1787]], "relaxed_in": "r²SCAN", "before_relaxation": {"source": "a calculated one from the Materials Project", "space_group": "Fmm2", "cell": {"a": 9.74, "b": 11.178, "c": 9.569}, "sites": [["La", "4a", 0, 0, 0], ["La", "4a", 0, 0, 0.3463], ["La", "8b", 0.25, 0.25, 0.4212], ["La", "8d", 0.1795, 0, 0.679], ["Si", "8c", 0, 0.2478, 0.181], ["O", "8c", 0, 0.1532, 0.54], ["O", "8d", 0.242, 0, 0.4278], ["N", "8c", 0, 0.1509, 0.8186], ["N", "16e", 0.1408, 0.1514, 0.1776]]}}, "values": {"formation_energy_eV_per_atom": -2.336, "energy_above_hull_meV_per_atom": 26, "cohesive_energy_eV_per_atom": 6.39, "band_gap_eV": 1.83, "gap_is_direct": false, "least_direct_gap_eV": 1.85, "density_g_per_cm3": 6.68, "volume_Å3_per_atom": 14.32, "magnetic_order": "none", "dimensions_of_bonding": 3, "is_polar": true, "nearest_neighbours_Å": {"Si–O": 1.72, "Si–N": 1.73, "La–N": 2.42, "La–O": 2.47}, "neighbours": {"La1": "6 N (2 at 2.42 and 4 at 2.76 Å), 2 O at 2.59 Å, 2 Si at 3.25 Å and 1 La at 3.30 Å", "La2": "4 O (2 at 2.48 and 2 at 2.54 Å), 4 N at 2.69 Å, 2 Si at 3.17 Å and 1 La at 3.30 Å", "La3": "6 N (2 at 2.74, 2 at 2.83 and 2 at 2.93 Å) and 4 O (2 at 2.78 and 2 at 2.90 Å)", "La4": "4 N (2 at 2.44 and 2 at 2.76 Å) and 4 O (1 at 2.47, 1 at 2.51 and 2 at 2.76 Å)", "Si": "1 O at 1.72 Å and 3 N at 1.73 Å [SiON₃ tetrahedron, angles 100 to 114°]", "O1": "1 Si at 1.72 Å and 5 La (1 at 2.54, 2 at 2.76 and 2 at 2.90 Å)", "O2": "6 La at 2.47 to 2.78 Å", "N1": "1 Si at 1.73 Å and 5 La (1 at 2.42, 2 at 2.76 and 2 at 2.83 Å)", "N2": "1 Si at 1.73 Å and 5 La at 2.44 to 2.93 Å"}, "lowest_mixture_of_other_formulas": [{"formula": "La5Si3N9", "space_group": "Cmce", "share_of_atoms": 0.63, "formation_energy_eV_per_atom": -1.586, "structure_is_from": "the Materials Project"}, {"formula": "La2O3", "space_group": "P-3m1", "share_of_atoms": 0.37, "formation_energy_eV_per_atom": -3.683, "structure_is_from": "the Materials Project"}], "energy_above_that_mixture_meV_per_atom": 26}, "notes_on_the_results": {"notes": ["Through its 2 O and 6 N, La1 shares faces with 9 La, edges with 2 Si, and corners with 6 La and 2 Si. Through their 4 O and 4 N, La2 and La4 each share faces with 9 La, edges with 2 Si, and corners with 6 La and 2 Si. Through its 4 O and 6 N, La3 shares faces with 8 La, edges with 4 La and 4 Si, and corners with 10 La. Through its 1 O and 3 N, Si shares edges with 8 La, and corners with 4 La.", "The formation energy is relative to double hcp La, diamond Si, O₂ molecules and N₂ molecules.", "No moments survive from a start with parallel spins.", "The band gap is indirect, from the zone-boundary point k = (1, 0, 0) to the zone-boundary point k = (0, 0, 1). The least direct gap lies at the zone-boundary point k = (1, 0, 0). Here k is in the reciprocal axes of the conventional cell."]}, "run_times": {"relaxation_and_ground_state": ["The learned potential PET-MAD, first guess at the structure, which DFT may not use (18 atoms): 14 s on 4 vCPUs (Intel Xeon).", "r²SCAN single point, 2 runs (18 atoms): 24 s (32 k-points, spin-polarised) and 30 s (144 k-points) on 4 vCPUs (AMD EPYC).", "r²SCAN relaxation (18 atoms, 32 k-points, 6 steps): 22 s on 4 vCPUs (AMD EPYC).", "r²SCAN single point with band energies (18 atoms, 32 k-points, bands at 46 k-points): 16 s on 16 vCPUs (AMD EPYC).", "r²SCAN single point with band energies (18 atoms, 32 k-points, bands at 8 k-points): 14 s on 4 vCPUs (AMD EPYC).", "Together these used 11 vCPU-minutes."]}}